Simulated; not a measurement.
{"formula": "HfMoO4", "space_group": "C2/m", "property": "a calculation that gave no result", "of": {"calculation": "magnetocrystalline anisotropy", "settings": {"functional": "r2SCAN", "self-consistent": false}}, "method": {"name": "magnetocrystalline anisotropy, for the crystal as relaxed in r²SCAN+U (U = 2.7 eV on Mo)", "program": "dft"}, "notes": ["The remaining notes are on the crystal's structure and ground state.", "The gap in r²SCAN+U may be too narrow, but a U on Mo or W can also open a gap in a crystal that is really a metal.", "r²SCAN+U can choose the wrong magnetic order, or give one to a crystal that really has none.", "With a U, an order of the d orbitals can distort a crystal far more than it really does."], "caution": "The crystal's structure or ground state is in some doubt; see the notes after the results.", "structure": {"cell": {"a": 6.747, "b": 6.711, "c": 3.216, "beta": 91.38}, "sites": [["Hf", "2a", 0, 0, 0], ["Mo", "2d", 0, 0.5, 0.5], ["O", "4h", 0, 0.1975, 0.5], ["O", "4i", 0.3098, 0, 0.0119]], "relaxed_in": "r²SCAN+U (U = 2.7 eV on Mo)", "starting_structure": "a calculated one from the Alexandria database"}, "ground_state": {"method": "r²SCAN+U", "program": "dft", "energy_above_hull_meV_per_atom": 56, "magnetic_order": "antiferromagnetic"}, "notes_on_the_results": {"notes": ["The anisotropy is not settled, since second variation couldn't be solved, and self-consistent runs alone aren't made for an order of so low a symmetry. The finest k-mesh has 120 points, with a smearing of 0.05 eV.", "The remaining notes are on the crystal's structure and ground state.", "The crystal's relaxation began in space group Cmmm with 6 atoms in the primitive cell, and didn't keep that symmetry.", "A U works against bonds between atoms of Mo or W, and favours moments in their place: in our tests with r²SCAN, it removed the pairs of MoO₂'s measured structure, and took the real La₂Mo₂O₇ from 9 to 67 meV per atom above the hull. Here such atoms have moments and lie near enough to bond, so those moments, the structure and any gap may be false, and the crystal may seem more stable than it is."]}, "run_times": {"this_calculation": ["r²SCAN single point with force-theorem magnetic anisotropy, stopped by an error (12 atoms, 70 k-points, spin-polarised): 18 s on 16 vCPUs (AMD EPYC).", "r²SCAN single point (12 atoms, 70 k-points, spin-polarised): 24 s on 4 vCPUs (AMD EPYC).", "r²SCAN single point (12 atoms, 120 k-points, spin-polarised): 13 s on 16 vCPUs (AMD EPYC).", "pymatgen, Ewald sums of magnetic dipoles: 1 s on 4 vCPUs (AMD EPYC).", "Together these used 9.9 vCPU-minutes."]}}